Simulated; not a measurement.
{"material": "amorphous Hf₀.₆B₀.₄O₁.₈ on 4H-SiC", "family": "amorphous insulators on GaN and silicon carbide", "design": {"channel": "4H-SiC", "host": "Hf", "guest": "B", "share": 0.4, "nitrogen": 0}, "what": "one periodic stack of amorphous Hf₀.₆B₀.₄O₁.₈ and 4H-SiC(0001), with two interfaces", "formula": "Hf21B14C120H24O75Si120", "method": "Quenched from the melt with the learned potential PET-MAD, and partly relaxed in r²SCAN with the channel's inner planes held. The barriers use this stack's line-up, HSE06 edges for the channel, and dielectric-dependent PBE0 edges for the vibrating glass. The channel is two mirrored halves, whose backs are capped with hydrogen and face each other across a gap.", "check_against_measurements": {"summary": "Barriers for holes were compared with 18 photoemission values from three groups, mostly of simple oxides on GaN. A change of insulator within one group's values was 0.63 eV off, against 1.03 eV for predicting no change, but among the metal oxides alone it was hardly better than predicting no change. Barriers for electrons failed the same check (1.6 eV off, no better than no change), and oxynitrides, the interface's own dipole and the other properties are unchecked.", "properties": {"barrier for holes": {"bar": "missed, with an error in a change of 0.63 eV, where 0.5 was allowed and predicting no change gives 1.03", "least_change_taken_as_resolved": "0.65 eV"}}, "failed": {"barrier for electrons": "an error in a change of 1.63 eV, against a bar of 0.50 and 1.60 for predicting no change"}}, "known_limit": "Against 12 measured cases on GaN and SiC, ten of this method's conduction edges were within about 0.8 eV, as often high as low. MgO's was about 3 eV too low, and that of an oxide of Al and Ti 1.5 eV too high. So a change in the barrier for electrons between insulators was no better than predicting none.", "caveats": ["By our own rule, a cell is partly crystallised if its cations' strongest Bragg peak is over half a perfect crystal's. Glassy ones have 0.15 to 0.4 of it, and some lie between.", "The hybrid's gaps of these glasses can miss those of real films by about 2 eV either way. Silica's is 9.9 eV against a measured 8.9 (Afanas'ev and Stesmans, 2000), and MgO's barriers on GaN are 2.3 eV for holes and 0.1 for electrons, against a measured 1.2 and 2.8 (Supardan and colleagues, 2019)."], "against_photoemission": "This very pair wasn't compared. In the check's HfO₂ on 4H-SiC, the insulator's conduction edge over the channel's valence edge is 0.23 eV above one group's measured value, and the barrier for holes is 0.57 eV above one group's measured value. This design may miss by another amount.", "quench_ps": 13.8, "partly_crystallised": false, "strongest_bragg_peak_of_the_cations": 0.204, "barriers_ev": {"electrons": 1.624, "holes": 2.249}, "r2scan_gap_at_one_k_point_ev": 2.564, "largest_force_left_ev_angstrom": 0.055, "structure_from_learned_potential": {"lattice_angstrom": [[9.228, 5.328, 0.0], [-9.228, 5.328, 0.0], [0.0, 0.0, 43.297]], "sites_fractional": [["Si", 0.0021, 0.5019, 0.6331], ["Si", 0.1668, 0.8305, 0.6316], ["Si", 0.0017, 0.002, 0.6346], ["Si", 0.1668, 0.3357, 0.6327], ["Si", 0.3384, 0.671, 0.6348], ["Si", 0.3348, 0.1676, 0.6314], ["Si", 0.4962, 0.4962, 0.6341], ["Si", 0.6671, 0.8358, 0.6336], ["Si", 0.4959, 0.9984, 0.6328], ["Si", 0.6661, 0.333, 0.6299], ["Si", 0.8334, 0.666, 0.633], ["Si", 0.829, 0.1707, 0.6317], ["C", 0.1687, 0.6655, 0.6185], ["C", 0.3315, 0.999, 0.6179], ["C", 0.1668, 0.168, 0.619], ["C", 0.3336, 0.5022, 0.619], ["C", 0.5012, 0.8356, 0.6183], ["C", 0.5001, 0.3341, 0.6175], ["C", 0.6656, 0.666, 0.62], ["C", 0.8356, 0.0036, 0.6199], ["C", 0.6616, 0.1638, 0.6169], ["C", 0.8353, 0.501, 0.6181], ["C", 0.9999, 0.8346, 0.6189], ["C", 0.9993, 0.3347, 0.6185], ["Si", 0.1672, 0.6661, 0.5749], ["Si", 0.3332, 0.9996, 0.5744], ["Si", 0.1662, 0.1666, 0.575], ["Si", 0.3336, 0.5009, 0.5753], ["Si", 0.5, 0.8336, 0.5749], ["Si", 0.4998, 0.3337, 0.5743], ["Si", 0.666, 0.6663, 0.5755], ["Si", 0.8339, 0.0006, 0.5754], ["Si", 0.6653, 0.1653, 0.574], ["Si", 0.8342, 0.5006, 0.5745], ["Si", 0.9998, 0.8338, 0.575], ["Si", 0.0001, 0.3339, 0.5747], ["C", 0.1667, 0.5, 0.5604], ["C", 0.3333, 0.8333, 0.5604], ["C", 0.1667, 1.0, 0.5604], ["C", 0.3333, 0.3333, 0.5604], ["C", 0.5, 0.6667, 0.5604], ["C", 0.5, 0.1667, 0.5604], ["C", 0.6667, 0.5, 0.5604], ["C", 0.8333, 0.8333, 0.5604], ["C", 0.6667, 1.0, 0.5604], ["C", 0.8333, 0.3333, 0.5604], ["C", 0.0, 0.6667, 0.5604], ["C", 0.0, 0.1667, 0.5604], ["Si", 0.1667, 0.5, 0.5166], ["Si", 0.3333, 0.8333, 0.5166], ["Si", 0.1667, 1.0, 0.5166], ["Si", 0.3333, 0.3333, 0.5166], ["Si", 0.5, 0.6667, 0.5166], ["Si", 0.5, 0.1667, 0.5166], ["Si", 0.6667, 0.5, 0.5166], ["Si", 0.8333, 0.8333, 0.5166], ["Si", 0.6667, 1.0, 0.5166], ["Si", 0.8333, 0.3333, 0.5166], ["Si", 0.0, 0.6667, 0.5166], ["Si", 0.0, 0.1667, 0.5166], ["C", 0.1667, 0.6667, 0.5021], ["C", 0.3333, 0.0, 0.5021], ["C", 0.1667, 0.1667, 0.5021], ["C", 0.3333, 0.5, 0.5021], ["C", 0.5, 0.8333, 0.5021], ["C", 0.5, 0.3333, 0.5021], ["C", 0.6667, 0.6667, 0.5021], ["C", 0.8333, 0.0, 0.5021], ["C", 0.6667, 0.1667, 0.5021], ["C", 0.8333, 0.5, 0.5021], ["C", 0.0, 0.8333, 0.5021], ["C", 0.0, 0.3333, 0.5021], ["Si", 0.1667, 0.6667, 0.4585], ["Si", 0.3333, 0.0, 0.4585], ["Si", 0.1667, 0.1667, 0.4585], ["Si", 0.3333, 0.5, 0.4585], ["Si", 0.5, 0.8333, 0.4585], ["Si", 0.5, 0.3333, 0.4585], ["Si", 0.6667, 0.6667, 0.4585], ["Si", 0.8333, 0.0, 0.4585], ["Si", 0.6667, 0.1667, 0.4585], ["Si", 0.8333, 0.5, 0.4585], ["Si", 0.0, 0.8333, 0.4585], ["Si", 0.0, 0.3333, 0.4585], ["C", 1.0, 0.5, 0.4441], ["C", 0.1667, 0.8333, 0.4441], ["C", 0.0, 0.0, 0.4441], ["C", 0.1667, 0.3333, 0.4441], ["C", 0.3333, 0.6667, 0.4441], ["C", 0.3333, 0.1667, 0.4441], ["C", 0.5, 0.5, 0.4441], ["C", 0.6667, 0.8333, 0.4441], ["C", 0.5, 1.0, 0.4441], ["C", 0.6667, 0.3333, 0.4441], ["C", 0.8333, 0.6667, 0.4441], ["C", 0.8333, 0.1667, 0.4441], ["Si", 1.0, 0.5, 0.4003], ["Si", 0.1667, 0.8333, 0.4003], ["Si", 0.0, 0.0, 0.4003], ["Si", 0.1667, 0.3333, 0.4003], ["Si", 0.3333, 0.6667, 0.4003], ["Si", 0.3333, 0.1667, 0.4003], ["Si", 0.5, 0.5, 0.4003], ["Si", 0.6667, 0.8333, 0.4003], ["Si", 0.5, 1.0, 0.4003], ["Si", 0.6667, 0.3333, 0.4003], ["Si", 0.8333, 0.6667, 0.4003], ["Si", 0.8333, 0.1667, 0.4003], ["C", 0.1667, 0.6667, 0.3858], ["C", 0.3333, 0.0, 0.3858], ["C", 0.1667, 0.1667, 0.3858], ["C", 0.3333, 0.5, 0.3858], ["C", 0.5, 0.8333, 0.3858], ["C", 0.5, 0.3333, 0.3858], ["C", 0.6667, 0.6667, 0.3858], ["C", 0.8333, 0.0, 0.3858], ["C", 0.6667, 0.1667, 0.3858], ["C", 0.8333, 0.5, 0.3858], ["C", 0.0, 0.8333, 0.3858], ["C", 0.0, 0.3333, 0.3858], ["H", 0.1667, 0.6667, 0.361], ["H", 0.3333, 0.0, 0.361], ["H", 0.1667, 0.1667, 0.361], ["H", 0.3333, 0.5, 0.361], ["H", 0.5, 0.8333, 0.361], ["H", 0.5, 0.3333, 0.361], ["H", 0.6667, 0.6667, 0.361], ["H", 0.8333, 0.0, 0.361], ["H", 0.6667, 0.1667, 0.361], ["H", 0.8333, 0.5, 0.361], ["H", 0.0, 0.8333, 0.361], ["H", 0.0, 0.3333, 0.361], ["Si", 0.0025, 0.5065, 0.9984], ["Si", 0.167, 0.8361, 0.0008], ["Si", 0.0009, 0.0063, 0.0012], ["Si", 0.1725, 0.3414, 0.0002], ["Si", 0.3316, 0.6694, 0.9992], ["Si", 0.3312, 0.1674, 0.9994], ["Si", 0.495, 0.499, 0.002], ["Si", 0.6686, 0.8402, 0.9984], ["Si", 0.4987, 0.0007, 0.9982], ["Si", 0.6632, 0.3363, 0.9984], ["Si", 0.8353, 0.6742, 0.9993], ["Si", 0.8348, 0.1722, 0.0005], ["C", 0.1667, 0.6703, 0.0149], ["C", 0.3339, 0.0027, 0.014], ["C", 0.1682, 0.1717, 0.0145], ["C", 0.3338, 0.5056, 0.0158], ["C", 0.5007, 0.836, 0.0134], ["C", 0.4979, 0.3332, 0.0149], ["C", 0.6658, 0.6696, 0.0129], ["C", 0.8336, 0.004, 0.015], ["C", 0.6654, 0.1698, 0.0132], ["C", 0.8326, 0.5036, 0.0125], ["C", 0.0008, 0.8379, 0.0148], ["C", 0.0031, 0.3392, 0.0135], ["Si", 0.1667, 0.6671, 0.0581], ["Si", 0.3338, 0.0005, 0.0579], ["Si", 0.1672, 0.1678, 0.0582], ["Si", 0.3332, 0.5011, 0.0587], ["Si", 0.5002, 0.8339, 0.0574], ["Si", 0.4996, 0.3327, 0.0582], ["Si", 0.6667, 0.6675, 0.0576], ["Si", 0.8331, 0.0005, 0.0582], ["Si", 0.666, 0.167, 0.0575], ["Si", 0.8332, 0.5006, 0.0572], ["Si", 0.0001, 0.8338, 0.0583], ["Si", 0.0009, 0.3347, 0.0577], ["C", 0.1667, 0.5, 0.0726], ["C", 0.3333, 0.8333, 0.0726], ["C", 0.1667, 1.0, 0.0726], ["C", 0.3333, 0.3333, 0.0726], ["C", 0.5, 0.6667, 0.0726], ["C", 0.5, 0.1667, 0.0726], ["C", 0.6667, 0.5, 0.0726], ["C", 0.8333, 0.8333, 0.0726], ["C", 0.6667, 1.0, 0.0726], ["C", 0.8333, 0.3333, 0.0726], ["C", 0.0, 0.6667, 0.0726], ["C", 0.0, 0.1667, 0.0726], ["Si", 0.1667, 0.5, 0.1163], ["Si", 0.3333, 0.8333, 0.1163], ["Si", 0.1667, 1.0, 0.1163], ["Si", 0.3333, 0.3333, 0.1163], ["Si", 0.5, 0.6667, 0.1163], ["Si", 0.5, 0.1667, 0.1163], ["Si", 0.6667, 0.5, 0.1163], ["Si", 0.8333, 0.8333, 0.1163], ["Si", 0.6667, 1.0, 0.1163], ["Si", 0.8333, 0.3333, 0.1163], ["Si", 0.0, 0.6667, 0.1163], ["Si", 0.0, 0.1667, 0.1163], ["C", 0.1667, 0.6667, 0.1309], ["C", 0.3333, 0.0, 0.1309], ["C", 0.1667, 0.1667, 0.1309], ["C", 0.3333, 0.5, 0.1309], ["C", 0.5, 0.8333, 0.1309], ["C", 0.5, 0.3333, 0.1309], ["C", 0.6667, 0.6667, 0.1309], ["C", 0.8333, 0.0, 0.1309], ["C", 0.6667, 0.1667, 0.1309], ["C", 0.8333, 0.5, 0.1309], ["C", 0.0, 0.8333, 0.1309], ["C", 0.0, 0.3333, 0.1309], ["Si", 0.1667, 0.6667, 0.1745], ["Si", 0.3333, 0.0, 0.1745], ["Si", 0.1667, 0.1667, 0.1745], ["Si", 0.3333, 0.5, 0.1745], ["Si", 0.5, 0.8333, 0.1745], ["Si", 0.5, 0.3333, 0.1745], ["Si", 0.6667, 0.6667, 0.1745], ["Si", 0.8333, 0.0, 0.1745], ["Si", 0.6667, 0.1667, 0.1745], ["Si", 0.8333, 0.5, 0.1745], ["Si", 0.0, 0.8333, 0.1745], ["Si", 0.0, 0.3333, 0.1745], ["C", 1.0, 0.5, 0.1889], ["C", 0.1667, 0.8333, 0.1889], ["C", 0.0, 0.0, 0.1889], ["C", 0.1667, 0.3333, 0.1889], ["C", 0.3333, 0.6667, 0.1889], ["C", 0.3333, 0.1667, 0.1889], ["C", 0.5, 0.5, 0.1889], ["C", 0.6667, 0.8333, 0.1889], ["C", 0.5, 1.0, 0.1889], ["C", 0.6667, 0.3333, 0.1889], ["C", 0.8333, 0.6667, 0.1889], ["C", 0.8333, 0.1667, 0.1889], ["Si", 1.0, 0.5, 0.2326], ["Si", 0.1667, 0.8333, 0.2326], ["Si", 0.0, 0.0, 0.2326], ["Si", 0.1667, 0.3333, 0.2326], ["Si", 0.3333, 0.6667, 0.2326], ["Si", 0.3333, 0.1667, 0.2326], ["Si", 0.5, 0.5, 0.2326], ["Si", 0.6667, 0.8333, 0.2326], ["Si", 0.5, 1.0, 0.2326], ["Si", 0.6667, 0.3333, 0.2326], ["Si", 0.8333, 0.6667, 0.2326], ["Si", 0.8333, 0.1667, 0.2326], ["C", 0.1667, 0.6667, 0.2472], ["C", 0.3333, 0.0, 0.2472], ["C", 0.1667, 0.1667, 0.2472], ["C", 0.3333, 0.5, 0.2472], ["C", 0.5, 0.8333, 0.2472], ["C", 0.5, 0.3333, 0.2472], ["C", 0.6667, 0.6667, 0.2472], ["C", 0.8333, 0.0, 0.2472], ["C", 0.6667, 0.1667, 0.2472], ["C", 0.8333, 0.5, 0.2472], ["C", 0.0, 0.8333, 0.2472], ["C", 0.0, 0.3333, 0.2472], ["H", 0.1667, 0.6667, 0.2719], ["H", 0.3333, 0.0, 0.2719], ["H", 0.1667, 0.1667, 0.2719], ["H", 0.3333, 0.5, 0.2719], ["H", 0.5, 0.8333, 0.2719], ["H", 0.5, 0.3333, 0.2719], ["H", 0.6667, 0.6667, 0.2719], ["H", 0.8333, 0.0, 0.2719], ["H", 0.6667, 0.1667, 0.2719], ["H", 0.8333, 0.5, 0.2719], ["H", 0.0, 0.8333, 0.2719], ["H", 0.0, 0.3333, 0.2719], ["O", 0.642, 0.3358, 0.9608], ["O", 0.3612, 0.4186, 0.9172], ["O", 0.463, 0.51, 0.8497], ["B", 0.2621, 0.7366, 0.8383], ["Hf", 0.6916, 0.9818, 0.7802], ["Hf", 0.3714, 0.3335, 0.7059], ["O", 0.215, 0.8081, 0.7717], ["O", 0.0774, 0.5742, 0.7288], ["B", 0.4381, 0.9781, 0.9308], ["B", 0.7628, 0.7197, 0.7869], ["Hf", 0.6279, 0.3355, 0.7471], ["O", 0.1928, 0.1024, 0.9023], ["O", 0.1434, 0.2591, 0.869], ["O", 0.7553, 0.6236, 0.8692], ["O", 0.4772, 0.689, 0.7306], ["O", 0.0247, 0.8362, 0.8452], ["O", 0.0605, 0.0209, 0.7974], ["O", 0.2756, 0.4497, 0.7268], ["O", 0.3495, 0.8495, 0.9174], ["Hf", 0.085, 0.8394, 0.803], ["Hf", 0.9865, 0.3309, 0.8879], ["O", 0.8137, 0.4614, 0.8357], ["O", 0.0091, 0.5097, 0.672], ["B", 0.2071, 0.1313, 0.7966], ["B", 0.3738, 0.5704, 0.7452], ["B", 0.728, 0.2487, 0.6821], ["O", 0.4809, 0.994, 0.6718], ["O", 0.688, 0.8603, 0.9608], ["O", 0.6792, 0.61, 0.9222], ["O", 0.8389, 0.1721, 0.9629], ["O", 0.2316, 0.2617, 0.8054], ["O", 0.5952, 0.8473, 0.819], ["Hf", 0.0273, 0.1626, 0.8273], ["Hf", 0.96, 0.6453, 0.8652], ["B", 0.9567, 0.5187, 0.7491], ["O", 0.8102, 0.1955, 0.669], ["O", 0.8852, 0.1472, 0.7946], ["O", 0.4664, 0.2266, 0.8452], ["Hf", 0.0844, 0.4036, 0.7054], ["B", 0.7965, 0.7276, 0.9349], ["O", 0.1649, 0.8375, 0.9625], ["O", 0.0038, 0.0131, 0.9631], ["O", 0.8679, 0.9991, 0.8505], ["O", 0.1707, 0.8222, 0.6697], ["O", 0.2952, 0.0735, 0.7917], ["Hf", 0.9959, 0.6812, 0.6995], ["O", 0.7788, 0.1133, 0.8968], ["O", 0.1925, 0.5299, 0.9], ["O", 0.3398, 0.8852, 0.8369], ["Hf", 0.4748, 0.637, 0.8133], ["O", 0.0144, 0.5232, 0.9612], ["O", 0.5612, 0.7832, 0.8853], ["O", 0.8923, 0.7238, 0.7843], ["O", 0.9256, 0.2486, 0.7267], ["Hf", 0.3939, 0.5848, 0.885], ["O", 0.3391, 0.1631, 0.6692], ["Hf", 0.4888, 0.282, 0.93], ["O", 0.7355, 0.8201, 0.7738], ["O", 0.0338, 0.1921, 0.9161], ["O", 0.3287, 0.6537, 0.8438], ["O", 0.3239, 0.162, 0.9612], ["Hf", 0.4589, 0.0818, 0.8179], ["O", 0.852, 0.7065, 0.9615], ["O", 0.1168, 0.6656, 0.8326], ["B", 0.3495, 0.8759, 0.7606], ["O", 0.6949, 0.0086, 0.7308], ["O", 0.661, 0.1109, 0.8278], ["O", 0.2042, 0.3607, 0.9623], ["Hf", 0.8342, 0.0299, 0.9345], ["Hf", 0.0944, 0.9334, 0.9308], ["O", 0.3161, 0.6604, 0.962], ["O", 0.6643, 0.8457, 0.6707], ["O", 0.1675, 0.1478, 0.7134], ["O", 0.3693, 0.8813, 0.7275], ["B", 0.7716, 0.1697, 0.7331], ["O", 0.4749, 0.9512, 0.7777], ["O", 0.0841, 0.8994, 0.7132], ["O", 0.5288, 0.4415, 0.7362], ["O", 0.4929, 0.9936, 0.9607], ["O", 0.477, 0.4665, 0.6709], ["O", 0.3566, 0.5681, 0.7761], ["O", 0.6718, 0.3227, 0.6677], ["O", 0.8409, 0.5212, 0.7338], ["Hf", 0.6798, 0.9664, 0.8608], ["O", 0.7037, 0.2333, 0.7128], ["O", 0.3567, 0.6902, 0.672], ["O", 0.8756, 0.8556, 0.9183], ["O", 0.0626, 0.7571, 0.9062], ["B", 0.1321, 0.1854, 0.896], ["O", 0.0037, 0.0004, 0.6727], ["Hf", 0.525, 0.8425, 0.7012], ["Hf", 0.8261, 0.3128, 0.807], ["B", 0.3366, 0.4226, 0.9483], ["O", 0.6156, 0.3156, 0.794], ["O", 0.9532, 0.4681, 0.777], ["B", 0.6796, 0.5496, 0.8946], ["O", 0.8495, 0.6621, 0.6706], ["O", 0.7273, 0.2005, 0.7633], ["O", 0.5926, 0.4044, 0.8904], ["O", 0.1615, 0.3385, 0.6704], ["O", 0.4378, 0.1816, 0.7252], ["O", 0.4758, 0.1053, 0.9151], ["O", 0.932, 0.4763, 0.8938], ["B", 0.0766, 0.0199, 0.7003], ["Hf", 0.1675, 0.6621, 0.9317], ["O", 0.648, 0.6033, 0.8037], ["Hf", 0.6106, 0.4314, 0.8381], ["Hf", 0.32, 0.0053, 0.7004], ["O", 0.9625, 0.3131, 0.8418], ["O", 0.4667, 0.4738, 0.9643]]}, "structure_after_r2scan": {"lattice_angstrom": [[9.228, 5.328, 0.0], [-9.228, 5.328, 0.0], [0.0, 0.0, 43.297]], "sites_fractional": [["Si", 0.0015, 0.4986, 0.6327], ["Si", 0.1652, 0.828, 0.6319], ["Si", 0.0002, 0.998, 0.6347], ["Si", 0.1663, 0.3312, 0.6328], ["Si", 0.336, 0.667, 0.6344], ["Si", 0.3357, 0.1656, 0.6313], ["Si", 0.496, 0.4941, 0.634], ["Si", 0.6654, 0.8326, 0.6338], ["Si", 0.4946, 0.9954, 0.6332], ["Si", 0.6661, 0.3304, 0.6304], ["Si", 0.832, 0.6626, 0.633], ["Si", 0.8292, 0.1679, 0.6315], ["C", 0.1674, 0.6637, 0.6185], ["C", 0.3306, 0.9964, 0.6181], ["C", 0.1663, 0.1642, 0.6191], ["C", 0.3325, 0.4989, 0.619], ["C", 0.4999, 0.8328, 0.6184], ["C", 0.5008, 0.3325, 0.6176], ["C", 0.6649, 0.664, 0.62], ["C", 0.8345, 0.0007, 0.6201], ["C", 0.6612, 0.1614, 0.6173], ["C", 0.8342, 0.4981, 0.6181], ["C", 0.9986, 0.8316, 0.619], ["C", 0.9995, 0.3319, 0.6184], ["Si", 0.167, 0.6659, 0.5749], ["Si", 0.333, 0.9991, 0.5745], ["Si", 0.1662, 0.1659, 0.575], ["Si", 0.3333, 0.5002, 0.5753], ["Si", 0.4998, 0.8332, 0.575], ["Si", 0.5001, 0.3335, 0.5744], ["Si", 0.6659, 0.6659, 0.5755], ["Si", 0.8337, 0.0001, 0.5754], ["Si", 0.665, 0.1648, 0.5742], ["Si", 0.8339, 0.4999, 0.5746], ["Si", 0.9997, 0.8333, 0.5751], ["Si", 0.0002, 0.3335, 0.5747], ["C", 0.1667, 0.5, 0.5604], ["C", 0.3333, 0.8333, 0.5604], ["C", 0.1667, 1.0, 0.5604], ["C", 0.3333, 0.3333, 0.5604], ["C", 0.5, 0.6667, 0.5604], ["C", 0.5, 0.1667, 0.5604], ["C", 0.6667, 0.5, 0.5604], ["C", 0.8333, 0.8333, 0.5604], ["C", 0.6667, 1.0, 0.5604], ["C", 0.8333, 0.3333, 0.5604], ["C", 0.0, 0.6667, 0.5604], ["C", 0.0, 0.1667, 0.5604], ["Si", 0.1667, 0.5, 0.5166], ["Si", 0.3333, 0.8333, 0.5166], ["Si", 0.1667, 1.0, 0.5166], ["Si", 0.3333, 0.3333, 0.5166], ["Si", 0.5, 0.6667, 0.5166], ["Si", 0.5, 0.1667, 0.5166], ["Si", 0.6667, 0.5, 0.5166], ["Si", 0.8333, 0.8333, 0.5166], ["Si", 0.6667, 1.0, 0.5166], ["Si", 0.8333, 0.3333, 0.5166], ["Si", 0.0, 0.6667, 0.5166], ["Si", 0.0, 0.1667, 0.5166], ["C", 0.1667, 0.6667, 0.5021], ["C", 0.3333, 0.0, 0.5021], ["C", 0.1667, 0.1667, 0.5021], ["C", 0.3333, 0.5, 0.5021], ["C", 0.5, 0.8333, 0.5021], ["C", 0.5, 0.3333, 0.5021], ["C", 0.6667, 0.6667, 0.5021], ["C", 0.8333, 0.0, 0.5021], ["C", 0.6667, 0.1667, 0.5021], ["C", 0.8333, 0.5, 0.5021], ["C", 0.0, 0.8333, 0.5021], ["C", 0.0, 0.3333, 0.5021], ["Si", 0.1667, 0.6667, 0.4585], ["Si", 0.3333, 0.0, 0.4585], ["Si", 0.1667, 0.1667, 0.4585], ["Si", 0.3333, 0.5, 0.4585], ["Si", 0.5, 0.8333, 0.4585], ["Si", 0.5, 0.3333, 0.4585], ["Si", 0.6667, 0.6667, 0.4585], ["Si", 0.8333, 0.0, 0.4585], ["Si", 0.6667, 0.1667, 0.4585], ["Si", 0.8333, 0.5, 0.4585], ["Si", 0.0, 0.8333, 0.4585], ["Si", 0.0, 0.3333, 0.4585], ["C", 1.0, 0.5, 0.4441], ["C", 0.1667, 0.8333, 0.4441], ["C", 0.0, 0.0, 0.4441], ["C", 0.1667, 0.3333, 0.4441], ["C", 0.3333, 0.6667, 0.4441], ["C", 0.3333, 0.1667, 0.4441], ["C", 0.5, 0.5, 0.4441], ["C", 0.6667, 0.8333, 0.4441], ["C", 0.5, 1.0, 0.4441], ["C", 0.6667, 0.3333, 0.4441], ["C", 0.8333, 0.6667, 0.4441], ["C", 0.8333, 0.1667, 0.4441], ["Si", 1.0, 0.5, 0.4003], ["Si", 0.1667, 0.8333, 0.4003], ["Si", 0.0, 0.0, 0.4003], ["Si", 0.1667, 0.3333, 0.4003], ["Si", 0.3333, 0.6667, 0.4003], ["Si", 0.3333, 0.1667, 0.4003], ["Si", 0.5, 0.5, 0.4003], ["Si", 0.6667, 0.8333, 0.4003], ["Si", 0.5, 1.0, 0.4003], ["Si", 0.6667, 0.3333, 0.4003], ["Si", 0.8333, 0.6667, 0.4003], ["Si", 0.8333, 0.1667, 0.4003], ["C", 0.1667, 0.6667, 0.3858], ["C", 0.3333, 0.0, 0.3858], ["C", 0.1667, 0.1667, 0.3858], ["C", 0.3333, 0.5, 0.3858], ["C", 0.5, 0.8333, 0.3858], ["C", 0.5, 0.3333, 0.3858], ["C", 0.6667, 0.6667, 0.3858], ["C", 0.8333, 0.0, 0.3858], ["C", 0.6667, 0.1667, 0.3858], ["C", 0.8333, 0.5, 0.3858], ["C", 0.0, 0.8333, 0.3858], ["C", 0.0, 0.3333, 0.3858], ["H", 0.1667, 0.6667, 0.361], ["H", 0.3333, 0.0, 0.361], ["H", 0.1667, 0.1667, 0.361], ["H", 0.3333, 0.5, 0.361], ["H", 0.5, 0.8333, 0.361], ["H", 0.5, 0.3333, 0.361], ["H", 0.6667, 0.6667, 0.361], ["H", 0.8333, 0.0, 0.361], ["H", 0.6667, 0.1667, 0.361], ["H", 0.8333, 0.5, 0.361], ["H", 0.0, 0.8333, 0.361], ["H", 0.0, 0.3333, 0.361], ["Si", 0.0027, 0.5044, 0.9987], ["Si", 0.1662, 0.8339, 0.0011], ["Si", 0.0006, 0.0026, 0.0009], ["Si", 0.1719, 0.3387, 0.0004], ["Si", 0.3324, 0.6676, 0.9998], ["Si", 0.333, 0.167, 0.9998], ["Si", 0.495, 0.4971, 0.0023], ["Si", 0.6673, 0.8365, 0.9991], ["Si", 0.4984, 0.9988, 0.9989], ["Si", 0.6649, 0.335, 0.9994], ["Si", 0.8343, 0.6704, 0.9999], ["Si", 0.8343, 0.169, 0.0004], ["C", 0.167, 0.6687, 0.015], ["C", 0.3335, 0.0009, 0.0142], ["C", 0.1675, 0.1691, 0.0143], ["C", 0.3336, 0.5035, 0.016], ["C", 0.5005, 0.8343, 0.0138], ["C", 0.4992, 0.3327, 0.0153], ["C", 0.6654, 0.667, 0.0133], ["C", 0.8338, 0.0015, 0.0149], ["C", 0.6659, 0.1678, 0.0135], ["C", 0.8337, 0.5021, 0.0131], ["C", 1.0, 0.8352, 0.0149], ["C", 0.0024, 0.3366, 0.0134], ["Si", 0.1667, 0.6669, 0.0581], ["Si", 0.3336, 0.0001, 0.0579], ["Si", 0.1668, 0.1672, 0.058], ["Si", 0.3331, 0.5008, 0.0587], ["Si", 0.5001, 0.8334, 0.0576], ["Si", 0.4997, 0.3326, 0.0584], ["Si", 0.6664, 0.6668, 0.0578], ["Si", 0.8332, 0.0001, 0.0582], ["Si", 0.6661, 0.1666, 0.0576], ["Si", 0.8334, 0.5004, 0.0575], ["Si", 1.0, 0.8335, 0.0583], ["Si", 0.0008, 0.3341, 0.0576], ["C", 0.1667, 0.5, 0.0726], ["C", 0.3333, 0.8333, 0.0726], ["C", 0.1667, 1.0, 0.0726], ["C", 0.3333, 0.3333, 0.0726], ["C", 0.5, 0.6667, 0.0726], ["C", 0.5, 0.1667, 0.0726], ["C", 0.6667, 0.5, 0.0726], ["C", 0.8333, 0.8333, 0.0726], ["C", 0.6667, 1.0, 0.0726], ["C", 0.8333, 0.3333, 0.0726], ["C", 0.0, 0.6667, 0.0726], ["C", 0.0, 0.1667, 0.0726], ["Si", 0.1667, 0.5, 0.1163], ["Si", 0.3333, 0.8333, 0.1163], ["Si", 0.1667, 1.0, 0.1163], ["Si", 0.3333, 0.3333, 0.1163], ["Si", 0.5, 0.6667, 0.1163], ["Si", 0.5, 0.1667, 0.1163], ["Si", 0.6667, 0.5, 0.1163], ["Si", 0.8333, 0.8333, 0.1163], ["Si", 0.6667, 1.0, 0.1163], ["Si", 0.8333, 0.3333, 0.1163], ["Si", 0.0, 0.6667, 0.1163], ["Si", 0.0, 0.1667, 0.1163], ["C", 0.1667, 0.6667, 0.1309], ["C", 0.3333, 0.0, 0.1309], ["C", 0.1667, 0.1667, 0.1309], ["C", 0.3333, 0.5, 0.1309], ["C", 0.5, 0.8333, 0.1309], ["C", 0.5, 0.3333, 0.1309], ["C", 0.6667, 0.6667, 0.1309], ["C", 0.8333, 0.0, 0.1309], ["C", 0.6667, 0.1667, 0.1309], ["C", 0.8333, 0.5, 0.1309], ["C", 0.0, 0.8333, 0.1309], ["C", 0.0, 0.3333, 0.1309], ["Si", 0.1667, 0.6667, 0.1745], ["Si", 0.3333, 0.0, 0.1745], ["Si", 0.1667, 0.1667, 0.1745], ["Si", 0.3333, 0.5, 0.1745], ["Si", 0.5, 0.8333, 0.1745], ["Si", 0.5, 0.3333, 0.1745], ["Si", 0.6667, 0.6667, 0.1745], ["Si", 0.8333, 0.0, 0.1745], ["Si", 0.6667, 0.1667, 0.1745], ["Si", 0.8333, 0.5, 0.1745], ["Si", 0.0, 0.8333, 0.1745], ["Si", 0.0, 0.3333, 0.1745], ["C", 1.0, 0.5, 0.1889], ["C", 0.1667, 0.8333, 0.1889], ["C", 0.0, 0.0, 0.1889], ["C", 0.1667, 0.3333, 0.1889], ["C", 0.3333, 0.6667, 0.1889], ["C", 0.3333, 0.1667, 0.1889], ["C", 0.5, 0.5, 0.1889], ["C", 0.6667, 0.8333, 0.1889], ["C", 0.5, 1.0, 0.1889], ["C", 0.6667, 0.3333, 0.1889], ["C", 0.8333, 0.6667, 0.1889], ["C", 0.8333, 0.1667, 0.1889], ["Si", 1.0, 0.5, 0.2326], ["Si", 0.1667, 0.8333, 0.2326], ["Si", 0.0, 0.0, 0.2326], ["Si", 0.1667, 0.3333, 0.2326], ["Si", 0.3333, 0.6667, 0.2326], ["Si", 0.3333, 0.1667, 0.2326], ["Si", 0.5, 0.5, 0.2326], ["Si", 0.6667, 0.8333, 0.2326], ["Si", 0.5, 1.0, 0.2326], ["Si", 0.6667, 0.3333, 0.2326], ["Si", 0.8333, 0.6667, 0.2326], ["Si", 0.8333, 0.1667, 0.2326], ["C", 0.1667, 0.6667, 0.2472], ["C", 0.3333, 0.0, 0.2472], ["C", 0.1667, 0.1667, 0.2472], ["C", 0.3333, 0.5, 0.2472], ["C", 0.5, 0.8333, 0.2472], ["C", 0.5, 0.3333, 0.2472], ["C", 0.6667, 0.6667, 0.2472], ["C", 0.8333, 0.0, 0.2472], ["C", 0.6667, 0.1667, 0.2472], ["C", 0.8333, 0.5, 0.2472], ["C", 0.0, 0.8333, 0.2472], ["C", 0.0, 0.3333, 0.2472], ["H", 0.1667, 0.6667, 0.2719], ["H", 0.3333, 0.0, 0.2719], ["H", 0.1667, 0.1667, 0.2719], ["H", 0.3333, 0.5, 0.2719], ["H", 0.5, 0.8333, 0.2719], ["H", 0.5, 0.3333, 0.2719], ["H", 0.6667, 0.6667, 0.2719], ["H", 0.8333, 0.0, 0.2719], ["H", 0.6667, 0.1667, 0.2719], ["H", 0.8333, 0.5, 0.2719], ["H", 0.0, 0.8333, 0.2719], ["H", 0.0, 0.3333, 0.2719], ["O", 0.6495, 0.3369, 0.9618], ["O", 0.3594, 0.4083, 0.9174], ["O", 0.4549, 0.4873, 0.8477], ["B", 0.251, 0.7092, 0.8364], ["Hf", 0.6862, 0.9595, 0.7788], ["Hf", 0.3752, 0.328, 0.7047], ["O", 0.2106, 0.7834, 0.7719], ["O", 0.0726, 0.5565, 0.7291], ["B", 0.4363, 0.9794, 0.9319], ["B", 0.7554, 0.6951, 0.7859], ["Hf", 0.6253, 0.3212, 0.7471], ["O", 0.1762, 0.0788, 0.9022], ["O", 0.139, 0.2441, 0.8691], ["O", 0.7515, 0.6085, 0.8681], ["O", 0.4634, 0.6783, 0.7304], ["O", 0.0234, 0.8145, 0.8451], ["O", 0.052, 0.998, 0.7977], ["O", 0.27, 0.4329, 0.726], ["O", 0.3415, 0.852, 0.9185], ["Hf", 0.0813, 0.8191, 0.8029], ["Hf", 0.9737, 0.3094, 0.8874], ["O", 0.8009, 0.4347, 0.8357], ["O", 0.0082, 0.5028, 0.6717], ["B", 0.1982, 0.1072, 0.7961], ["B", 0.3642, 0.5553, 0.7445], ["B", 0.7281, 0.2414, 0.6822], ["O", 0.4778, 0.9882, 0.6721], ["O", 0.6831, 0.8505, 0.9614], ["O", 0.6779, 0.5841, 0.9219], ["O", 0.837, 0.1626, 0.9628], ["O", 0.226, 0.2388, 0.8048], ["O", 0.5935, 0.8269, 0.8186], ["Hf", 0.022, 0.1429, 0.8273], ["Hf", 0.9517, 0.6209, 0.8647], ["B", 0.9519, 0.5027, 0.7491], ["O", 0.8145, 0.1934, 0.6691], ["O", 0.8765, 0.1218, 0.7947], ["O", 0.4561, 0.1996, 0.8446], ["Hf", 0.0774, 0.3899, 0.7048], ["B", 0.7891, 0.7074, 0.9347], ["O", 0.16, 0.8315, 0.9628], ["O", 0.0001, 0.0007, 0.9626], ["O", 0.8658, 0.9786, 0.8507], ["O", 0.1664, 0.8196, 0.6701], ["O", 0.2849, 0.0471, 0.7914], ["Hf", 0.9877, 0.6649, 0.6992], ["O", 0.7725, 0.0922, 0.8961], ["O", 0.1866, 0.52, 0.8994], ["O", 0.3259, 0.8579, 0.8352], ["Hf", 0.4723, 0.6178, 0.8116], ["O", 0.0166, 0.52, 0.9615], ["O", 0.5482, 0.7584, 0.8841], ["O", 0.8867, 0.7035, 0.7845], ["O", 0.9243, 0.2323, 0.7268], ["Hf", 0.3818, 0.5601, 0.8828], ["O", 0.3485, 0.1642, 0.669], ["Hf", 0.497, 0.2865, 0.9316], ["O", 0.7242, 0.7932, 0.7727], ["O", 0.029, 0.1805, 0.9164], ["O", 0.321, 0.6295, 0.8415], ["O", 0.3335, 0.169, 0.9618], ["Hf", 0.4509, 0.0568, 0.8173], ["O", 0.8472, 0.6956, 0.9618], ["O", 0.1048, 0.6347, 0.8323], ["B", 0.3429, 0.8565, 0.7598], ["O", 0.6916, 0.9935, 0.7299], ["O", 0.6529, 0.0879, 0.8281], ["O", 0.2037, 0.3571, 0.9624], ["Hf", 0.8296, 0.0165, 0.9354], ["Hf", 0.0798, 0.9078, 0.9298], ["O", 0.3188, 0.6577, 0.9625], ["O", 0.6591, 0.8387, 0.671], ["O", 0.1787, 0.1203, 0.7126], ["O", 0.3584, 0.8713, 0.7269], ["B", 0.7691, 0.1535, 0.7328], ["O", 0.4699, 0.9289, 0.7768], ["O", 0.0591, 0.8735, 0.7141], ["O", 0.5315, 0.4324, 0.7352], ["O", 0.4913, 0.9888, 0.9615], ["O", 0.4789, 0.4668, 0.6711], ["O", 0.3482, 0.5467, 0.7753], ["O", 0.6729, 0.3179, 0.6684], ["O", 0.8377, 0.5078, 0.7338], ["Hf", 0.6759, 0.9438, 0.8603], ["O", 0.7037, 0.2214, 0.7129], ["O", 0.349, 0.6815, 0.6719], ["O", 0.8619, 0.8356, 0.918], ["O", 0.0491, 0.7303, 0.9062], ["B", 0.123, 0.168, 0.8961], ["O", 0.9989, 0.9919, 0.673], ["Hf", 0.5148, 0.8318, 0.7003], ["Hf", 0.8184, 0.2902, 0.8067], ["B", 0.3355, 0.4159, 0.9486], ["O", 0.6052, 0.2898, 0.7937], ["O", 0.9432, 0.449, 0.777], ["B", 0.676, 0.5317, 0.8931], ["O", 0.8449, 0.6535, 0.6707], ["O", 0.7236, 0.1815, 0.7631], ["O", 0.5857, 0.3874, 0.8885], ["O", 0.1599, 0.3262, 0.6706], ["O", 0.4405, 0.1715, 0.7257], ["O", 0.4804, 0.108, 0.9166], ["O", 0.9125, 0.4471, 0.893], ["B", 0.0673, 0.9978, 0.7002], ["Hf", 0.1722, 0.6546, 0.9323], ["O", 0.6413, 0.5778, 0.8025], ["Hf", 0.5986, 0.4049, 0.8373], ["Hf", 0.3105, 0.001, 0.7009], ["O", 0.9561, 0.2923, 0.8412], ["O", 0.4663, 0.4713, 0.9645]]}, "definitions": "The barrier for holes is the channel's valence edge less the insulator's, and that for electrons is the insulator's conduction edge less the channel's. By our own rule, the glass's valence edge passes over one filled level for every 20 anions, which in oxides usually puts it 0.2 to 0.7 eV under the highest, and with nitrogen can put it further. Its conduction edge passes over up to as many empty levels that are spread over fewer than ten atoms.", "run_times": ["r²SCAN and HSE06 on the channel's crystal (8 atoms): 8 s on 16 vCPUs (Intel Xeon).", "melt, quench and vibrations of the glass with PET-MAD, 6 runs (112 atoms): 1,293 to 2,456 s each on 4 vCPUs (AMD EPYC, Intel Xeon).", "r²SCAN relaxation of the glass in the DFT code, 6 runs (112 atoms): 254 to 1,064 s each on 16 vCPUs (AMD EPYC, Intel Xeon).", "levels of the glass in the DFT code, once with HSE06 and twice with dielectric-dependent PBE0, 6 runs (112 atoms): 406 to 943 s each on 16 vCPUs (AMD EPYC, Intel Xeon).", "melt and quench of the insulator on the channel with PET-MAD, 10 runs (278 atoms): 622 to 1,452 s each on 16 vCPUs (AMD EPYC, Intel Xeon).", "r²SCAN relaxation of the stack in the DFT code, 10 runs (374 atoms): 178 to 720 s each on 16 vCPUs (AMD EPYC, Intel Xeon)."]}